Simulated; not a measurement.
{"defect": "interstitial H", "place": "0.7 Å into the amorphous SiO₂ from interface 1, amorphous Al₂O₃ under amorphous SiO₂", "stack": "amorphous Al₂O₃ on amorphous SiO₂", "series": ["interstitial H in a stack of amorphous Al₂O₃ on amorphous SiO₂, by its depth at interface 1, amorphous Al₂O₃ under amorphous SiO₂"], "model": "The clean cell has 235 atoms and is 11.0 × 11.0 Å in the plane. It repeats 11 Å of amorphous Al₂O₃ and 13 Å of amorphous SiO₂, with no vacuum. The periodic stack has 11 Å of amorphous Al₂O₃ and 13 Å of amorphous SiO₂, with two abrupt interfaces and no hydrogen. Both glasses were melted and quenched together, with walls to keep their cations from mixing, on the learned potential NEP89, and then annealed on the learned potential PET-MAD, while a restraint kept the layers from polarising along the normal. This one was chosen from 8 that r²SCAN relaxed, by their energies, gaps, built-in fields and odd coordinations. r²SCAN aged it by keeping whichever of 140 local disturbances lowered it, and relaxed its atoms and its period at a fixed area. It is one model of many possible local structures.", "method": "Plane-wave PAW DFT in our DFT code, with waves that fade out about a cutoff of 510 eV and end at 561, the one k-point (¼, ¼, ¼) and 0.01 eV of Gaussian smearing. The meta-GGA r²SCAN and the screened hybrid HSE06 each relaxed all the atoms, at a fixed lattice. The learned potential PET-MAD, which knows no charge, relaxed 70 starts near this site and proposed 27 forms. Rough neutral single points, and then the relaxed states' orbitals, suggested which charges could be stable with the Fermi level between about -0.5 and 6.9 eV on HSE06's scale below. No charge past ±4 was tried, nor past ±2 in a cell that differs from the clean one only by an O atom or an added H. r²SCAN relaxed the likeliest forms, and some that were built by rule, with the charge +1, 0 or −1. In each charge that it held, it also relaxed any new form among the lowest two that another learned potential found from those forms and 32 or more distortions. That search had two rounds, whose starts and forms are counted together, repeats included. The second had more and other distortions, and handed up to twice as many forms to r²SCAN. HSE06 relaxed the lowest of them and further starts, with the charge +1, 0 or −1. Each charge's lowest state was then solved again, in every functional, with a free spin and a search for lower electronic states. A charge counts only if it stays at the defect. Its periodic images are removed by this study's own solution of Komsa and Pasquarello's model, with a Gaussian charge and a fitted dipole between layers of calculated permittivity, lined up at the far atoms. As a check, HSE06 relaxed each state again in a cell of twice the area, without that search. A layer's band edges are calculated apart, in the same functional on a k-mesh, and lined up by the potential at its inner atoms. They are the bulk material's, and lack a thin layer's confinement, though a monolayer's are those of the lone sheet. A crystal's have r²SCAN's shift from spin–orbit coupling, which nothing else has, and a glass's lie in the tails of its bands. No energy has vibrations or temperature.", "known_errors": "Against 10 measured levels of dangling bonds at Si and SiC under SiO₂, HSE06 was 0.58 eV off on average (28% of the gap). That failed our check, as it did no better between like cases than predicting no change. On Si its +1/0 levels were on average 0.31 eV too low (28%), and its 0/−1 levels 0.13 eV too high (12%). On SiC those of a C adatom over a second-layer C, which may not be the measured centre, were 2.01 eV too high (62%). Against 46 measured levels of main-group defects in bulk crystals, placed in the middle of such stacks' channels, HSE06 gave a value for 43, and was 0.13 eV off on average (7% of the gap). That missed our marks, but beat predicting no change between like cases. Against 24 measured levels of transition metals placed likewise, HSE06 was 0.18 eV off on average (13% of the gap). That passed our check. Against 9 measured levels in insulators, which are less surely assigned, HSE06 gave a value for 7, and was 0.54 eV off on average (8% of the insulator's calculated gap), mostly too low. That missed our marks, but beat predicting no change between like cases. Against 36 measured valence offsets at insulators, HSE06 was 0.73 eV off on average (36% of their size), mostly too low. That missed our marks, but beat predicting no change between like cases. HSE06's isotropic hyperfine couplings were a median of 22% from 9 measured ones. That missed our marks, but beat predicting no change between like cases. A 4×4 k-mesh moved r²SCAN's formation energies of seven defects by up to 0.03 eV (about 1%) in a stack on Si that is 12 Å wide, and a Si vacancy's by 0.18 eV (about 5%) in one of 11 Å. The search for forms had one round unless the method says two, and it can miss a lower one, above all in a glass. After one round, a harder search put some charge over 0.1 eV lower in r²SCAN in 18 of 70 random defects, by 0.55 eV on average (19% of those formation energies) and up to 1.3. After two, a third round did so in 8 of 50 others, by 0.47 eV on average (23% of those formation energies) and up to 1.0. A state with fewer than two unpaired electrons had our DFT code's light search for lower electronic states, and its standard one lowered none of 180 such states. In 139 defects, VASP's r²SCAN levels on the same structures differed by 0.02 eV on average (0.8% of the first layer's HSE06 gap).", "notes": ["The defect may have further levels in its own layer's wider gap, since a charge whose orbital lies in the bands of amorphous Al₂O₃ can't be kept on it here.", "In charge −1 it lies 1.9 Å into the amorphous Al₂O₃ from interface 1, amorphous Al₂O₃ under amorphous SiO₂."], "conventions": "Edges, levels and orbitals count from each functional's own valence edge of amorphous Al₂O₃, where that layer comes nearest to the defect. A formation energy has the Fermi level there, and exchanges atoms with H₂ molecules. Atoms keep their numbers in the clean stack. The near atoms' places count from the defect's centre, with z across the layers. Each is at its periodic image nearest that, so a bond may cross the cell's edge. An IAO charge is an atom's charge in our DFT code's intrinsic atomic orbitals. A distortion includes any shift of whole layers against each other, which so small a cell can exaggerate.", "band_edges_eV": {"HSE06": {"amorphous Al₂O₃": {"valence": 0.0, "conduction": 5.44}, "amorphous SiO₂": {"valence": -0.52, "conduction": 6.95}}, "HISS": {"amorphous Al₂O₃": {"valence": 0.0, "conduction": 6.51}, "amorphous SiO₂": {"valence": -0.51, "conduction": 8.03}}, "TASK": {"amorphous Al₂O₃": {"valence": 0.0, "conduction": 6.12}, "amorphous SiO₂": {"valence": -0.53, "conduction": 7.97}}, "r²SCAN": {"amorphous Al₂O₃": {"valence": 0.0, "conduction": 4.37}, "amorphous SiO₂": {"valence": -0.51, "conduction": 5.85}}}, "lowest held charges as the Fermi level rises through the gap of amorphous Al₂O₃": {"HSE06": ["+1", "−1"], "HISS": ["+1", "−1"], "TASK": ["+1", "−1"], "r²SCAN": ["+1", "−1"]}, "charge_transition_levels": [{"charges": "+1/0", "eV": {"HSE06": 5.32, "HISS": 6.0, "TASK": 4.53, "r²SCAN": 4.26}, "against amorphous Al₂O₃": {"in the gap": ["HSE06", "HISS", "TASK", "r²SCAN"]}, "in_HSE06": {"both_charges_can_be_the_lowest": false, "mass_weighted_distortion_angstrom_root_u": 3.3, "note": "The two charges differ in their bonds, so the distortion and any relaxation energy include that rebonding, which may have a barrier.", "from the edges of amorphous Al₂O₃, eV": {"over_valence": 5.32, "under_conduction": 0.12}, "from the edges of amorphous SiO₂, eV": {"over_valence": 5.84, "under_conduction": 1.63}, "eV in a cell of twice the area": 5.35}}, {"charges": "+1/−1", "eV": {"HSE06": 3.68, "HISS": 4.39, "TASK": 2.85, "r²SCAN": 2.76}, "against amorphous Al₂O₃": {"in the gap": ["HSE06", "HISS", "TASK", "r²SCAN"]}, "in_HSE06": {"both_charges_can_be_the_lowest": true, "mass_weighted_distortion_angstrom_root_u": 12.4, "note": "The two charges differ in their bonds, so the distortion and any relaxation energy include that rebonding, which may have a barrier.", "from the edges of amorphous Al₂O₃, eV": {"over_valence": 3.68, "under_conduction": 1.76}, "from the edges of amorphous SiO₂, eV": {"over_valence": 4.2, "under_conduction": 3.27}, "eV in a cell of twice the area": 3.69}}, {"charges": "0/−1", "eV": {"HSE06": 2.04, "HISS": 2.78, "TASK": 1.18, "r²SCAN": 1.25}, "against amorphous Al₂O₃": {"in the gap": ["HSE06", "HISS", "TASK", "r²SCAN"]}, "in_HSE06": {"both_charges_can_be_the_lowest": false, "mass_weighted_distortion_angstrom_root_u": 11.8, "note": "The two charges differ in their bonds, so the distortion and any relaxation energy include that rebonding, which may have a barrier.", "from the edges of amorphous Al₂O₃, eV": {"over_valence": 2.04, "under_conduction": 3.4}, "from the edges of amorphous SiO₂, eV": {"over_valence": 2.56, "under_conduction": 4.91}, "at the fixed atoms of charge 0": {"vertical_level_eV": 5.2, "relaxation_energy_eV": 3.16}, "eV in a cell of twice the area": 2.02}}], "U = E(q+1) + E(q−1) − 2E(q), in eV, by q": {"0": {"HSE06": -3.28, "HISS": -3.21, "TASK": -3.36, "r²SCAN": -3.01}}, "charge_states": [{"charge": "+1", "formation_energy_eV": {"HSE06": -3.0, "HISS": -3.68, "r²SCAN": -2.07}, "in_HSE06": {"net_spin_moment_mu_B": 0, "atoms": [{"atom": "H236", "bonds_angstrom": {"O128": 0.997}, "iao_charge": 0.41}], "new_bonds_angstrom": {"O128–H236": 1.0}, "largest_move_of_a_host_atom_angstrom": {"within 5 Å": 0.2, "beyond": 0.06}, "included_correction_for_periodic_images_eV": 0.18, "near_atoms_angstrom": {"O65": [-1.77, 1.27, 0.64], "Al50": [0.63, 1.94, -1.25], "H236": [-1.94, -1.24, -0.94], "O213": [1.43, 0.53, -2.07], "O122": [2.1, 1.67, 0.02], "Si132": [-2.3, 1.18, -0.87], "O107": [1.14, 0.91, 2.38], "O208": [-1.14, 1.71, -1.9], "O128": [-2.45, -0.45, -1.28], "O64": [0.89, -2.09, -1.76], "O196": [2.69, -1.01, -0.17], "O219": [-0.05, 3.04, 0.12], "Si149": [1.93, -2.34, -0.45], "O85": [0.97, -2.96, 0.67], "Si136": [-1.18, 2.68, 1.26], "Al39": [3.02, 0.5, -0.92], "Si161": [2.25, 1.81, 1.65]}}, "change of HSE06's formation energy in a cell of twice the area, eV": -0.03, "higher_forms_without_the_electronic_search": {"HSE06": [{"eV_higher": 0.09, "net_spin_moment_mu_B": 0, "new_bonds_angstrom": {"Al11–O121": 1.99, "Al32–O118": 2.01, "O57–H236": 1.04}}], "r²SCAN": [{"eV_higher": 0.04, "net_spin_moment_mu_B": 0, "new_bonds_angstrom": {"O128–H236": 1.0}}, {"eV_higher": 0.09, "net_spin_moment_mu_B": 0, "new_bonds_angstrom": {"Al11–O121": 2.0, "Al32–O118": 2.0, "O57–H236": 1.05}}]}}, {"charge": "0", "formation_energy_eV": {"HSE06": 2.32, "HISS": 2.32, "r²SCAN": 2.2}, "in_HSE06": {"net_spin_moment_mu_B": 1, "atoms": [{"atom": "H236", "bonds_angstrom": {}, "iao_charge": 0.08}], "largest_move_of_a_host_atom_angstrom": {"within 5 Å": 0.09, "beyond": 0.02}, "hirshfeld_spins": {"H236": 0.68}, "hyperfine_couplings_MHz": [{"atom": "H236", "isotope": "H-1", "isotropic": 1408.6, "principal_values": [1403.6, 1405.7, 1416.5]}, {"atom": "O65", "isotope": "O-17", "isotropic": -19.6, "principal_values": [-32.3, -13.2, -13.2]}, {"atom": "O213", "isotope": "O-17", "isotropic": -10.0, "principal_values": [-21.2, -4.4, -4.2]}, {"atom": "O122", "isotope": "O-17", "isotropic": -5.5, "principal_values": [-11.7, -2.4, -2.4]}], "localised_orbitals": [{"eV": 4.88, "spin": "down", "filling": 0.0, "share_on_the_near_atoms": 0.93, "largest_shares": {"H236": 0.63}}], "included_correction_for_periodic_images_eV": 0.0, "near_atoms_angstrom": {"H236": [0.0, 0.0, 0.0], "Al50": [0.58, 1.91, -1.24], "O65": [-1.88, 1.36, 0.65], "O213": [1.45, 0.56, -2.11], "O122": [2.11, 1.68, 0.0], "Si132": [-2.36, 1.14, -0.88], "O128": [-2.48, -0.41, -1.23], "O107": [1.15, 0.92, 2.38], "O208": [-1.17, 1.74, -1.89], "O196": [2.71, -0.98, -0.21], "O64": [0.91, -2.1, -1.77], "O219": [-0.06, 3.05, 0.13], "Si149": [1.95, -2.33, -0.46], "O85": [1.01, -2.93, 0.69], "Al39": [3.04, 0.53, -0.96], "Si136": [-1.22, 2.72, 1.25], "Si161": [2.26, 1.81, 1.63]}}, "change of HSE06's formation energy in a cell of twice the area, eV": 0.0, "higher_forms_without_the_electronic_search": {"r²SCAN": [{"eV_higher": 0.22, "net_spin_moment_mu_B": 1}]}}, {"charge": "−1", "formation_energy_eV": {"HSE06": 4.36, "HISS": 5.1, "r²SCAN": 3.45}, "in_HSE06": {"net_spin_moment_mu_B": 0, "atoms": [{"atom": "H236", "bonds_angstrom": {"Al31": 1.751, "Al23": 1.808}, "bond_angles_degrees": [143.4], "iao_charge": -0.29}, {"atom": "Al8", "bonds_angstrom": {"O125": 1.808, "O207": 1.826, "O178": 1.891, "O118": 1.926, "O77": 1.927}, "iao_charge": 1.32, "iao_charge_in_the_clean_stack": 1.31}, {"atom": "O116", "bonds_angstrom": {"Al52": 1.763, "Al9": 1.919, "Al47": 2.044}, "bond_angles_degrees": [81.9, 112.6, 163.5], "iao_charge": -0.89, "iao_charge_in_the_clean_stack": -0.86}, {"atom": "Al23", "bonds_angstrom": {"O98": 1.778, "O75": 1.79, "H236": 1.808, "O94": 1.818, "O218": 1.853}, "iao_charge": 1.28, "iao_charge_in_the_clean_stack": 1.32}, {"atom": "O58", "bonds_angstrom": {"Al33": 1.826, "Al31": 1.877, "Al32": 2.007, "Al44": 2.06}, "bond_angles_degrees": [85.9, 88.5, 98.1, 115.6, 118.1, 126.3], "iao_charge": -0.87, "iao_charge_in_the_clean_stack": -0.9}, {"atom": "Al39", "bonds_angstrom": {"O94": 1.73, "O196": 1.736, "O122": 1.791, "O213": 1.794}, "bond_angles_degrees": [87.2, 95.4, 109.2, 114.5, 115.9, 126.7], "iao_charge": 1.31, "iao_charge_in_the_clean_stack": 1.32}, {"atom": "O206", "bonds_angstrom": {"Si133": 1.579, "Al6": 1.735}, "bond_angles_degrees": [127.7], "iao_charge": -0.96, "iao_charge_in_the_clean_stack": -0.91}], "new_bonds_angstrom": {"Al23–H236": 1.81, "Al31–H236": 1.75, "Al32–O58": 2.01, "Al44–O58": 2.06}, "broken_bonds_angstrom": {"Al8–O116": 2.58, "Al23–O58": 3.46, "Al39–O206": 3.08}, "largest_move_of_a_host_atom_angstrom": {"within 5 Å": 1.48, "beyond": 0.37}, "included_correction_for_periodic_images_eV": 0.1, "near_atoms_angstrom": {"O65": [-1.88, 1.42, 0.59], "Al50": [0.57, 1.99, -1.35], "O122": [2.01, 1.63, -0.18], "O213": [1.3, 0.55, -2.28], "O107": [1.26, 0.83, 2.31], "O196": [2.64, -0.9, -0.07], "Si132": [-2.33, 1.21, -0.94], "O128": [-2.49, -0.34, -1.25], "O64": [0.91, -2.06, -1.68], "O208": [-1.13, 1.79, -1.95], "Si149": [1.94, -2.27, -0.37], "Al39": [2.74, 0.38, -1.23], "O219": [-0.05, 3.09, 0.08], "Si161": [2.31, 1.71, 1.44], "Si136": [-1.18, 2.74, 1.21], "O85": [1.07, -2.94, 0.79], "Al31": [1.4, -1.04, -3.18], "H236": [3.03, -1.09, -2.54], "O207": [3.05, -3.35, -0.88], "O94": [4.15, 0.87, -2.12], "O118": [0.8, -4.77, -1.75], "O58": [2.09, -2.38, -4.3], "O77": [2.37, 4.85, -0.35], "O206": [-5.39, 0.39, -0.1], "O98": [-4.67, 0.15, -2.84], "Al47": [1.52, 3.6, -3.84], "Si133": [5.32, 0.87, 1.38], "Al23": [4.74, -0.66, -2.91], "Al6": [-5.21, 1.38, -1.51], "Al8": [2.72, -4.91, -1.78], "Al32": [1.11, -4.13, -4.27], "O116": [3.4, 4.04, -3.18], "O218": [5.18, -2.39, -2.42], "O75": [4.3, -0.48, -4.63], "Al44": [0.97, -1.95, -5.98], "O125": [2.68, -4.66, -3.57], "Al33": [3.59, -2.0, -5.26], "Al52": [4.82, 4.29, -2.17], "O178": [4.59, -5.06, -1.56], "Al9": [3.4, 5.15, -4.74]}}, "change of HSE06's formation energy in a cell of twice the area, eV": -0.02, "higher_forms_without_the_electronic_search": {"r²SCAN": [{"eV_higher": 0.29, "net_spin_moment_mu_B": 0, "new_bonds_angstrom": {"Al11–O85": 1.98, "Al23–O196": 2.04, "Si149–H236": 1.47}, "broken_bonds_angstrom": {"Al30–O175": 2.58}}, {"eV_higher": 0.69, "net_spin_moment_mu_B": 0, "new_bonds_angstrom": {"Al11–O121": 2.09, "Al32–O118": 1.98, "Al50–H236": 1.61}}, {"eV_higher": 0.75, "net_spin_moment_mu_B": 0, "new_bonds_angstrom": {"Al50–H236": 1.61}}, {"eV_higher": 0.86, "net_spin_moment_mu_B": 0, "new_bonds_angstrom": {"Al13–H236": 1.63, "Al36–O96": 1.91, "Al38–H236": 1.62}}, {"eV_higher": 0.95, "net_spin_moment_mu_B": 0, "new_bonds_angstrom": {"Al11–H236": 1.62, "Al31–H236": 1.85, "Al32–O118": 1.84}, "broken_bonds_angstrom": {"Al11–O118": 3.02}}, {"eV_higher": 1.1, "net_spin_moment_mu_B": 0, "new_bonds_angstrom": {"Al31–H236": 1.62, "Al32–O58": 2.07, "Al44–O58": 2.22}, "broken_bonds_angstrom": {"Al23–O58": 3.58, "Al39–O206": 3.11}}, {"eV_higher": 1.18, "net_spin_moment_mu_B": 0, "new_bonds_angstrom": {"Al31–H236": 1.62}}]}}], "agreement_of_the_functionals": {"formation_energies_of_one_sign": "3 of 3"}, "run_times": ["r²SCAN relaxation in our DFT code, 28 runs (235 to 236 atoms): 40 to 698 s each on 16 vCPUs (AMD EPYC, AMD EPYC 9R45, Intel Xeon, Intel Xeon 6975P-C).", "search of the defect's forms with the learned potential PET-MAD, 2 runs (236 atoms): 224 to 318 s each on 16 vCPUs (AMD EPYC, Intel Xeon).", "r²SCAN single point with a search for lower states in our DFT code, 5 runs (235 to 236 atoms): 67 to 225 s each on 16 vCPUs (AMD EPYC, Intel Xeon).", "r²SCAN rough single points on the proposed forms in our DFT code, 8 runs (236 atoms): 22 to 202 s each on 16 vCPUs (AMD EPYC, AMD EPYC 9755, Intel Xeon).", "relaxations with a learned potential, and not DFT, 6 runs (236 atoms): 7 to 16 s each on one shared H100.", "HSE06 relaxation in our DFT code, 2 runs (235 to 470 atoms): 16 to 18 s each on one H200.", "HSE06 single point with a search for lower states in our DFT code (235 atoms): 25 s on one H200.", "HSE06 relaxation in our DFT code, 4 runs (236 atoms): 223 to 679 s each on 16 vCPUs (Intel Xeon).", "HSE06 single point with a search for lower states in our DFT code, 4 runs (236 atoms): 678 to 1,658 s each on 16 vCPUs (AMD EPYC, Intel Xeon).", "HISS single point with a search for lower states in our DFT code, 3 runs (236 atoms): 1,068 to 1,586 s each on 16 vCPUs (Intel Xeon).", "HISS single point with a search for lower states in our DFT code (235 atoms): 36 s on one H200.", "TASK single point with a search for lower states in our DFT code, 4 runs (235 to 236 atoms): 71 to 259 s each on 16 vCPUs (AMD EPYC, Intel Xeon).", "HSE06 relaxation in our DFT code, 2 runs (471 atoms): 541 to 1,066 s each on 32 vCPUs (AMD EPYC).", "HSE06 relaxation in our DFT code (471 atoms): 47 s on one H100."]}